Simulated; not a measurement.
{"formula": "K3ErCl6", "space_group": "P2_1/c", "property": "band gap under pressure", "method": {"name": "r²SCAN+rVV10, from cells of slightly less and more volume with the shape and atoms relaxed, at 0 K", "program": "our DFT code", "known_error": "In our tests of r²SCAN on nine mostly stiff crystals without moments, the gap's dE/d ln V was on average 1.0 eV from the measured one and its dE/dP 7 meV per GPa, though a soft crystal's error per GPa can be many times that; none of those tests used our PAW files with 4f in the core."}, "notes": ["The remaining notes are on the crystal's structure and ground state.", "Er is calculated as trivalent, with its 4f electrons held in the core, so their moment and levels are left out. Its PAW file is pslibrary's, regenerated with an added f projector that was set by agreement with VASP.", "The gap in r²SCAN+rVV10 is usually too narrow, but the 4f levels that are left out, above all Pr's and Tb's, can really lie inside a wide gap, and make the real one narrower still."], "caution": "Some of these results are doubtful; see the notes after them.", "values": {"gap_slope_with_pressure_meV_per_GPa": null, "gap_slope_with_log_volume_eV": null, "least_direct_gap_slope_with_log_volume_eV": null, "hydrostatic_bulk_modulus_GPa": 20.1}, "structure": {"cell": {"a": 12.921, "b": 7.667, "c": 12.316, "beta": 110.34}, "sites": [["K", "4e", 0.1099, 0.0454, 0.3745], ["K", "4e", 0.3146, 0.0524, 0.7668], ["K", "4e", 0.321, 0.5814, 0.6083], ["Er", "2a", 0, 0, 0], ["Er", "2d", 0.5, 0, 0.5], ["Cl", "4e", 0.1024, 0.0274, 0.8541], ["Cl", "4e", 0.1065, 0.7049, 0.0777], ["Cl", "4e", 0.1552, 0.1706, 0.1518], ["Cl", "4e", 0.3324, 0.6988, 0.8889], ["Cl", "4e", 0.3549, 0.2325, 0.5018], ["Cl", "4e", 0.4998, 0.6334, 0.1959]], "relaxed_in": "r²SCAN+rVV10", "starting_structure": "a measured one from the Crystallography Open Database"}, "ground_state": {"method": "r²SCAN+rVV10", "program": "our DFT code", "energy_above_hull_meV_per_atom": 3, "band_gap_eV": 5.89, "magnetic_order_without_4f_moments": "none"}, "notes_on_the_results": {"notes": ["With 2% less and more volume (steps of 0.02 in ln V), and the shape and atoms relaxed, the pressure changes by +0.42 and −0.38 GPa, which is a bulk modulus of 20.1 GPa. Each 1% of volume changes a by 0.26%, b by 0.29% and c by 0.44%, and the angles too.", "The r²SCAN+rVV10 gap changes by −2 meV when squeezed and by −13 meV when stretched. Those make no single slope. The squeezed side alone gives a dE/d ln V of 0.12 eV and the stretched side −0.64, and neither counts as a result.", "The least direct gap changes by −2 meV when squeezed and by −13 meV when stretched. Those make no single slope. The squeezed side alone gives a dE/d ln V of 0.12 eV and the stretched side −0.64, and neither counts as a result."]}, "run_times": {"this_property": ["Our DFT code, r²SCAN+rVV10 relaxation in a fixed cell, 7 runs (40 atoms, 36 k-points): from 38 s (1 step) to 1.7 min (3 steps) on 16 vCPUs, summing to 7.7 min.", "Our DFT code, r²SCAN+rVV10 single point with band energies, 3 runs (40 atoms, 12 k-points, bands at 10 k-points): 28 to 37 s each on 16 vCPUs (Intel Xeon), summing to 94 s.", "Together these used 2.5 vCPU-hours."]}}